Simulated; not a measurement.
{"formula": "Y3Ni2Sn7", "space_group": "Cmmm", "property": "electric field gradients and quadrupole couplings", "method": {"name": "r²SCAN", "program": "our DFT code", "known_error": "In our tests on 74 crystals, 83 quadrupole couplings of various elements lay typically 10% from the measured ones, and within 25% four times in five, though small ones can be far off."}, "notes": ["The gradients are for atoms at rest. Vzz is the tensor's principal value of largest size. A coupling is the size of eQVzz/h, for the isotope's tabulated quadrupole moment Q (Stone, IAEA, INDC(NDS)-0833, 2021). A site's number counts its element's sites in the structure's order.", "Spin–orbit coupling is left out, which can move the gradients at and beside Sn. In our tests it moved some heavy elements' by next to nothing, and Bi's in Bi₂Se₃ by over half.", "The gradient at Ni is less sure than the known error says. In our repeats of gradients over 0.3 × 10²¹ V/m² that passed our other checks, our DFT code's and VASP's sizes differed by over a quarter at 17 of 48 sites of Ni and 12 of 44 of Ir, against 4% of all others."], "caution": "Some of these results are doubtful; see the notes after them.", "structure": {"cell": {"a": 4.566, "b": 27.055, "c": 4.496}, "sites": [["Y", "2a", 0, 0, 0], ["Y", "4j", 0, 0.3153, 0.5], ["Ni", "4i", 0, 0.1288, 0], ["Sn", "2c", 0.5, 0, 0.5], ["Sn", "4i", 0, 0.2188, 0], ["Sn", "4i", 0, 0.41, 0], ["Sn", "4j", 0, 0.0889, 0.5]], "relaxed_in": "r²SCAN", "starting_structure": "a calculated one from the Alexandria database"}, "values": {"sites": {"Y1": {"Vzz_1e21_V_per_m2": 0.37, "asymmetry": 0.91}, "Y2": {"Vzz_1e21_V_per_m2": -1.29, "asymmetry": 0.29}, "Ni": {"Vzz_1e21_V_per_m2": 0.64, "asymmetry": 0.46, "Vzz_axis": "along a", "isotope": "61Ni", "quadrupole_coupling_size_MHz": 2.52, "highest_NQR_line_MHz": 1.3}, "Sn1": {"Vzz_1e21_V_per_m2": 19.1, "asymmetry": 0.06}, "Sn2": {"Vzz_1e21_V_per_m2": 11.1, "asymmetry": 0.04}, "Sn3": {"Vzz_1e21_V_per_m2": 16.9, "asymmetry": 0.22}, "Sn4": {"Vzz_1e21_V_per_m2": 19.7, "asymmetry": 0.13}}}, "ground_state": {"method": "r²SCAN", "program": "our DFT code", "energy_above_hull_meV_per_atom": 55, "magnetic_order": "none"}, "notes_on_the_results": {"notes": ["At Ni, a coarser mesh of k-points changes the gradient by 14%.", "By Löwdin's projections, Ni's d orbitals hold 8.98 electrons, and dxy + dx²−y² − (dxz + dyz)/2 − dz² is +0.02, with z along the axis of Vzz. These counts move charge from anions to cations, so they compare only between sites with like neighbours, and to about 0.03 electron. A positive imbalance makes Vzz more positive, but uneven p orbitals, which aren't counted, often outweigh it.", "At Y1, Y2, Sn1, Sn2, Sn3 and Sn4, a coarser mesh of k-points may change the gradient by up to a quarter, or by 0.04 × 10²¹ V/m² where it is small.", "Where the asymmetry is near 1, Vzz's sign and axis say little."]}, "run_times": {"this_property": ["Our DFT code, r²SCAN single point with electric field gradients, 2 runs (12 atoms): 21 s (324 k-points) and 32 s (672 k-points) on 16 vCPUs (Intel Xeon).", "Our DFT code, r²SCAN single point (12 atoms, 324 k-points): 24 s on 16 vCPUs (Intel Xeon).", "Together these used 21 vCPU-minutes."]}}